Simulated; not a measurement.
{"step": "HCOOH* → HCOO* + H*", "face": "Rh(111)", "about": "Part of a network of reactions for the thermal atomic layer deposition of Rh on itself. The slab was cut from the crystal at rev-vdW-DF2's lattice (a = 3.811 Å), and is 6.6 Å thick, with its lowest 50% of atoms held. In rev-vdW-DF2's tests of this slab with Cl, CO and an adatom, a finer k-mesh than the energies' moved an energy of adsorption by up to 0.01 eV (0.6%), a wider cell (where the site was the same) by 0.04 eV (2.1%), and more held layers by 0.06 eV (3.0%), where the percentages are of those energies' mean size. The clean slab has no moment in rev-vdW-DF2, but r²SCAN+rVV10 has a magnetic state that is 3 meV an atom lower, which isn't used.", "method": "Plane-wave PAW DFT in our DFT code. rev-vdW-DF2 made the structures and vibrations, from starts that learned potentials proposed, and r²SCAN+rVV10, optB88-vdW and RPBE are single points on those structures. optB88-vdW is close kin to rev-vdW-DF2, so their agreement shows little, and RPBE has no dispersion, so it binds large fragments too weakly. A star marks what is adsorbed. Each fragment is alone in its cell on a clean face, where a film that grows is crowded and rough. Energies are electronic, with no zero-point energy unless they say so. The slab is Rh64, with its lowest 32 atoms held, in a cell of 1.01 nm² by 25 Å, with a dipole correction. Its k-mesh is 2×2 shifted for structures and 3×3 shifted for energies, which are extrapolated from a Gaussian smearing of 0.2 eV. Each energy had a search for lower electronic states. rev-vdW-DF2's also tested for a magnet, and the other methods have spin only where it found one. Wavenumbers are with the slab held still, so by the reduced mass the stretch of a bond to one of its atoms is too low, by up to about half where that atom is much the lighter. Reactants and products are each at their lowest found, and apart, from runs that aren't among those timed here. Free molecules and solids were relaxed in rev-vdW-DF2 too, in cells and meshes of their own, and each method has one cutoff for them and the slab. Atoms count as bonded within 1.22 times the sum of their covalent radii plus 0.1 Å, and hollows of different stacking aren't told apart.", "search": "The learned potential PET-MAD began 18 scans and 40 guesses with the bonds half made, and refined the lowest, which it also tried at 24 other places. Another learned potential climbed from 32 copies of the lowest tops. DFT tried 3 of the lowest paths, and a lower one may exist. Moves between sites and conformers are taken to be faster than the step. One calculator jumped between all these structures, which is the likely cause of any warning on its trajectory's energy.", "known_errors": ["Against 15 barriers of small molecules on Ru, Rh, Ir and NiAl, derived from measurements (three are those of functionals that match molecular beams, one of them RPBE), the mean absolute error was 0.41 eV (46% of the mean size) in rev-vdW-DF2, 0.50 (55%) in r²SCAN+rVV10, 0.35 (39%) in optB88-vdW and 0.16 (18%) in RPBE. On average rev-vdW-DF2 put the 7 from the gas 0.56 eV (77%) too low, the 5 splittings on the surface 0.29 eV (31%) too low and the 3 recombinations 0.28 eV (22%) too high. In rev-vdW-DF2, 29 differences between them of over 0.2 eV (0.87 on average) were 58% off, and 86% had the right sign. So rev-vdW-DF2 missed our pass mark (0.2 eV and 25%, with differences under 50% off and 85% right in sign). RPBE met it. Trends between faces are barely tested. No measured case had a halogen, a precursor or a large ligand, or was on Mo or a silicide.", "A random 162 steps were searched again on PET-MAD alone, about three times as hard and from another seed. In rev-vdW-DF2 its top was over 0.1 eV lower (about 14% of a typical barrier) in 24, and that much higher in 11. Only 10 of the lower ones were converged saddles that lead to the products, and those were at most 0.5 eV lower.", "As a test of the program alone, VASP made r²SCAN+rVV10 single points on the same structures for 1099 steps of smaller fragments without spin. Its barriers differed from our DFT code's by a mean 0.004 eV (0.6% of their mean size), and by at most 0.03."], "outcome": "The top is a saddle that was converged on DFT's forces, with a negative curvature along its mode. DFT relaxations from its two sides gave the structures before and after it. Those could stop at 0.05 eV/Å, so either may be a shelf and no true minimum.", "top_above_the_reactants_eV": {"rev-vdW-DF2": 0.4, "r²SCAN+rVV10": 0.4, "optB88-vdW": 0.41, "RPBE": 0.46, "range": "0.06 eV, 14% of their mean size (0.01 eV without RPBE)"}, "top_above_the_free_molecule_eV": {"rev-vdW-DF2": -0.34, "r²SCAN+rVV10": -0.53, "optB88-vdW": -0.36, "RPBE": 0.38, "range": "0.91 eV, 226% of their mean size (0.19 eV without RPBE)", "signs": "differ, but only by RPBE's"}, "reaction_energy_eV": {"rev-vdW-DF2": -0.62, "r²SCAN+rVV10": -0.79, "optB88-vdW": -0.61, "RPBE": -0.42, "range": "0.37 eV, 61% of their mean size (0.18 eV without RPBE)", "signs": "agree"}, "rates": {"about": "By transition-state theory, at kT/h over the highest in free energy of the top and the two sides, with no tunnelling, diffusion or count of equivalent paths. Where two fragments meet, a constant is per site, and is to be multiplied by both coverages. The adsorbate's atoms vibrate harmonically on a rigid slab, with imaginary modes and those under 50 cm⁻¹ raised to that, which understates the entropy of what is loosely bound.", "°C": [200, 300, 400], "forward": {"rev-vdW-DF2_zero_point_change_to_the_top_eV": -0.2, "rev-vdW-DF2_prefactor_over_the_top_at_300_°C_per_s": "5.9e+12", "log10_rate_constant_per_s": {"rev-vdW-DF2": [10.5, 11.0, 11.3], "r²SCAN+rVV10": [10.6, 11.0, 11.3], "optB88-vdW": [10.4, 10.9, 11.2], "RPBE": [9.9, 10.4, 10.9], "range": [0.7, 0.6, 0.4], "range_without_RPBE": [0.2, 0.1, 0.1]}}, "backward": {"rev-vdW-DF2_zero_point_change_to_the_top_eV": -0.09, "rev-vdW-DF2_prefactor_over_the_top_at_300_°C_per_s": "4.0e+13", "log10_rate_constant_per_s": {"rev-vdW-DF2": [3.6, 5.4, 6.7], "r²SCAN+rVV10": [1.9, 4.0, 5.5], "optB88-vdW": [3.6, 5.4, 6.7], "RPBE": [5.1, 6.7, 7.8], "range": [3.2, 2.7, 2.3], "range_without_RPBE": [1.7, 1.4, 1.2]}}, "from_the_gas": {"about": "Of an ideal gas that is trapped at every collision, and then either leaves or takes this step, on 15 sites a nm².", "collisions_per_site_and_s_at_10_Pa": [12000.0, 11000.0, 10000.0], "log10_chance_per_collision": {"rev-vdW-DF2": [0.0, -0.1, -0.2], "r²SCAN+rVV10": [0.0, 0.0, 0.0], "optB88-vdW": [0.0, 0.0, -0.1], "RPBE": [-6.0, -5.5, -5.1], "range": [6.0, 5.5, 5.1], "range_without_RPBE": [0.0, 0.1, 0.2]}}}, "in_rev-vdW-DF2": {"apart": {"HCOOH*": "O to 1 Rh", "H*": "H to 3 Rh", "HCOO*": "O to 1 Rh (×2)"}, "along_the_path": {"before": {"eV_against_the_top_on_the_structures_mesh": -0.39, "parting_O4–H5_Å": 1.03, "bonded": "O to 1 Rh"}, "top": {"eV_against_the_top_on_the_structures_mesh": 0.0, "parting_O4–H5_Å": 1.58, "bonded": "O to 1 Rh; H to 2 Rh"}, "after": {"eV_against_the_top_on_the_structures_mesh": -0.85, "parting_O4–H5_Å": 2.48, "bonded": "O to 1 Rh (×2); H to 3 Rh"}}, "at_the_top": {"bonds_to_the_slab_Å": {"O1–Rh(s)": [2.07], "H5–Rh(s)": [1.82, 1.84]}, "own_bonds_Å": {"O1–C2": 1.28, "C2–H3": 1.11, "C2–O4": 1.25}, "bader_charge_e": -0.41, "bader_charges_e": {"O1": -1.08, "C2": 1.58, "H3": 0.08, "O4": -1.08, "H5": 0.09}, "work_function_eV": {"clean": 5.43, "with_it": 5.31}, "d_band_centre_of_the_bonded_atoms_when_clean_eV": -1.77, "largest_move_of_a_slab_atom_Å": 0.1, "wavenumbers_cm-1": "332i 41 71 93 279 302 403 523 677 753 968 1270 1309 1532 2893", "structure_Å": "O1 0.00 0.00 2.15; C2 -0.07 -0.96 2.99; H3 -0.10 -0.62 4.05; O4 -0.12 -2.19 2.78; H5 0.06 -2.46 1.23; Rh(s) 0.04 -0.23 0.10; Rh(s) -1.33 -2.59 0.02; Rh(s) 1.42 -2.60 0.02"}}, "notes": ["No barrier was sought between the gas and its adsorbed state."], "run_times": ["a search for a fragment's poses with the learned potential PET-MAD (69 atoms): 564 s on 16 vCPUs (AMD EPYC).", "a search for a step's saddles with the learned potential PET-MAD (69 atoms): 804 s on 16 vCPUs (AMD EPYC).", "rev-vdW-DF2 search for a saddle and its ends in our DFT code, with the learned potential PET-MAD choosing the steps, 2 runs (69 atoms): 574 to 618 s each on 16 vCPUs (AMD EPYC).", "rev-vdW-DF2 relaxation of a slab in our DFT code (64 atoms): 27 s on 16 vCPUs (AMD EPYC).", "rev-vdW-DF2 single point on a slab in our DFT code, with a search for lower electronic states, 3 runs (64 to 69 atoms): 18 to 336 s each on 16 vCPUs (AMD EPYC).", "r²SCAN+rVV10 single point on a slab in our DFT code, with a search for lower electronic states, 2 runs (64 to 69 atoms): 101 to 188 s each on 16 vCPUs (AMD EPYC).", "optB88-vdW single point on a slab in our DFT code, with a search for lower electronic states, 2 runs (64 to 69 atoms): 40 to 81 s each on 16 vCPUs (AMD EPYC).", "RPBE single point on a slab in our DFT code, with a search for lower electronic states, 2 runs (64 to 69 atoms): 29 to 59 s each on 16 vCPUs (AMD EPYC).", "searches for saddles and their ends with a learned potential, and not DFT (69 atoms): 25 s on one shared H100.", "rev-vdW-DF2 force constants of an adsorbate by finite differences in our DFT code (69 atoms): 551 s on 16 vCPUs (AMD EPYC)."]}